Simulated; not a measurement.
{"formula": "NiPdPt2O6", "space_group": "Cmmm", "property": "refractive index and optical absorption", "method": {"name": "r²SCAN+U by independent particles, moved to HSE06's gap, without excitons, local fields, phonons or spin–orbit coupling", "program": "dft", "known_error": "We have no test on magnets, and in our tests on 54 other crystals with direct gaps over 1.2 eV, it missed the refractive index measured below the gap by 3% on average."}, "notes": ["The onsets share the error of HSE06's gap. In our tests on 44 magnetic insulators of 3d metals, HSE06 missed the measured gap, mostly an edge of absorption, by 0.7 eV on average, and was usually too wide.", "The remaining notes are on the crystal's structure and ground state.", "In our tests on oxides of divalent Mn or Ni, the gap in r²SCAN with a U was mostly too narrow, by up to 1.8 eV.", "r²SCAN+U can choose the wrong magnetic order, or give one to a crystal that really has none."], "caution": "Some of these results are doubtful; see the notes after them.", "values": {"refractive_index_at_long_wavelengths": 2.79, "electronic_permittivity": 7.81, "refractive_index_at_589_nm": 3.06, "refractive_index_at_589_nm_by_polarisation": {"along a": 2.94, "along b": 3.01, "along c": 3.23}, "birefringence_at_long_wavelengths": 0.124, "birefringence_at_589_nm": 0.29, "abbe_number": null, "onset_of_direct_absorption_at_1_per_μm_eV": 2.38, "onset_above_band_gap_eV": 0.29, "onset_of_direct_absorption_at_10_per_μm_eV": 2.82, "direct_absorption_at_589_nm_per_μm": 0, "efficiency_of_an_ideal_solar_cell_0.5_μm_thick_by_direct_absorption_percent": 12.8}, "structure": {"cell": {"a": 7.124, "b": 9.904, "c": 3.144}, "sites": [["Ni", "2a", 0, 0, 0], ["Pd", "2b", 0.5, 0, 0], ["Pt", "4f", 0.25, 0.25, 0.5], ["O", "4j", 0, 0.1471, 0.5], ["O", "8p", 0.2101, 0.3723, 0]], "relaxed_in": "r²SCAN+U (U = 2.4 eV on Ni)", "starting_structure": "a calculated one, made by putting other elements into a structure from the Materials Project or the Crystallography Open Database and relaxing it with the learned potential PET-OMat"}, "ground_state": {"method": "r²SCAN+U", "program": "dft", "energy_above_hull_meV_per_atom": 0, "magnetic_order": "antiferromagnetic"}, "notes_on_the_results": {"notes": ["Every transition is moved up by 1.15 eV, which makes the least direct gap 2.24 eV, as in HSE06. The band gap in HSE06 is 2.10 eV, and without phonons nothing is absorbed between the two.", "The transition across r²SCAN+U's least direct gap is forbidden or nearly so: its Kane energy 2|p|²/m is under 0.01 eV. No transition at that point up to 3.0 eV higher has a mean Kane energy of 1 eV.", "Some polarisation reaches 1 per μm at 2.34 eV, and at 2.70 eV all of them do, a spread of 0.36 eV. By axis, it is first reached at 2.70 eV along a, 2.61 eV along b and 2.34 eV along c.", "Up to 9 eV, the mean ε₂, smoothed, has peaks of 2.1 at 2.8 eV, 11 at 4.4 eV and 11 at 5.1 eV.", "The mean index rises by 0.3628 from 656 to 486 nm, for an Abbe number of 5.7, which doesn't count, since the crystal absorbs at or near those wavelengths.", "Sunlight (AM1.5G) offers 12.6 mA/cm² above the band gap of 2.10 eV, of which a film 500 nm thick on a mirror, with no reflection at its front, absorbs 7.8 by direct transitions. With only the radiative loss of a perfect absorber with that gap, a film's efficiency would be 12.8%. That is as uncertain as the absorption near the edge.", "The shift exceeds the gap that it corrects, so the strength of the absorption near the edge is uncertain. Where that absorption is strong, the index is uncertain too, even at long wavelengths. In a magnet one shift for all transitions is crude, and those within an ion's own shell, which colour many such crystals, are missing. If p, d or f levels of Pt form a band edge, spin–orbit coupling mixes them, which can brighten a weak or forbidden transition, though not one that parity forbids, and can shrink the spread between polarisations."]}, "run_times": {"this_property": ["HSE06 single point with band energies (20 atoms, 45 k-points, bands at 7 k-points, spin-polarised): 1.7 min on 16 vCPUs (AMD EPYC).", "r²SCAN+U single point with independent-particle optics, 2 runs (20 atoms, 180 k-points, spin-polarised): 32 s (1 k-point for the optics, 65 empty bands) and 9.5 min (92 empty bands) on 16 vCPUs (AMD EPYC).", "Together these used 3.1 vCPU-hours."]}}